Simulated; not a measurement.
{"formula": "LaMgIn2", "space_group": "P4/mmm", "property": "plasma frequency and Fermi velocity", "method": {"name": "r²SCAN", "program": "The DFT code and BoltzTraP2 26.3.1", "known_error": "In our tests on 28 metals, its plasma frequencies missed the measured ones by 13% in the median and were mostly too high, most of all in the magnets Fe and FeSn, at 1.7 and 2.6 times the measured."}, "notes": ["BoltzTraP2 interpolated the bands from 189 irreducible k-points. The sums over the Fermi surface are at 300 K, without spin–orbit coupling. The plasma frequency is Drude's, unscreened. All electrons are taken to have one mean free path λ, which isn't calculated. Correlations that make electrons heavier are left out."], "values": {"plasma_frequency_eV": 4.54, "rms_fermi_velocity_1e5_m_per_s": 7.73, "resistivity_times_mean_free_path_1e-16_ohm_m2": 19.1, "lowest_plasma_frequency_eV": 4.42, "highest_plasma_frequency_eV": 4.6, "resistivity_times_mean_free_path_along_best_axis_1e-16_ohm_m2": 18.8, "resistivity_times_mean_free_path_along_worst_axis_1e-16_ohm_m2": 19.7}, "structure": {"cell": {"a": 4.791, "c": 4.677}, "sites": [["La", "1a", 0, 0, 0], ["Mg", "1c", 0.5, 0.5, 0], ["In", "2e", 0, 0.5, 0.5]], "relaxed_in": "r²SCAN", "starting_structure": "a calculated one from the Alexandria database"}, "ground_state": {"method": "r²SCAN", "program": "dft", "energy_above_hull_meV_per_atom": 36, "magnetic_order": "none"}, "notes_on_the_results": {"notes": ["The plasma frequency is 4.60 eV in the ab plane and 4.42 along c, with a root mean square of 4.54. On their own k-mesh, these sums have 0.35 states per eV and atom at the Fermi level.", "The resistivity times λ is 18.8 × 10⁻¹⁶ Ω m² in the ab plane and 19.7 along c, with a harmonic mean of 19.1."]}, "run_times": {"this_property": ["r²SCAN single point with band energies, 3 runs (4 atoms, 384 k-points): from 9 s (bands at 80 k-points) to 13 s (bands at 320 k-points) on 4 vCPUs (AMD EPYC), summing to 34 s.", "BoltzTraP2, band interpolation and Boltzmann transport, 2 runs (4 atoms, 4 bands): 7 s (80 irreducible k-points) and 7 s (189 irreducible k-points) on 4 vCPUs (AMD EPYC).", "Together these used 3.2 vCPU-minutes."]}}